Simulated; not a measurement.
{"material": "amorphous Ga₀.₅Si₀.₅O₁.₅N₀.₁₇ on Si", "family": "amorphous insulators on silicon, germanium and other cubic channels", "design": {"channel": "Si", "host": "Si", "guest": "Ga", "share": 0.5, "nitrogen": 0.1}, "what": "one periodic stack of amorphous Ga₀.₅Si₀.₅O₁.₅N₀.₁₇ and Si(001), with two interfaces", "formula": "Ga25N9O90Si113", "method": "A stack is periodic, with two abrupt interfaces on Si(001), and has no native oxide, interlayer, hydrogen or fixed charge. The insulator has just enough extra anions to take the electrons of the faces' cut bonds. The insulator was melted and quenched between the faces by the learned potential PET-MAD, with every mass set to 25 u, under restraints that keep the channel whole, its back bonds free of anions, the anions apart and the film unpolarised. Then r²SCAN relaxed it for up to about eight steps at one k-point, with the channel's inner planes held, and lined up the two sides by the potentials at their atoms. The insulator's edges are medians over 6 cells of the glass alone, which PET-MAD quenched and r²SCAN relaxed. They are from PBE0 with 1/ε∞ of exact exchange, in one snapshot of PET-MAD's zero-point and 300 K vibrations. The channel's edges are HSE06's at r²SCAN's lattice, with the valence edge raised as spin–orbit coupling raises r²SCAN's. The code is our DFT code, but for the channel's lattice and spin–orbit shift and the glass's ε∞, which are VASP's.", "check_against_measurements": {"summary": "This method failed its check, against internal photoemission from one group on 12 channels and photoemission from seven groups on silicon. Between channels, a change in the insulator's conduction edge over the channel's valence edge was 0.68 eV off (root mean square), where 0.5 was allowed and predicting no change gives 0.70. A change of insulator was 0.69 eV off for electrons, against 0.64, and 0.87 for holes, against 0.92. Without silica, both were about twice as far off as predicting no change. Against internal photoemission, the conduction edges of insulators other than silica lay 0.5 eV too low on silicon, on average, and 0.5 eV too high on germanium. Barriers for holes were 0.7 eV too high on average, and Al₂O₃'s and HfO₂'s on silicon 0.9 to 2.3 eV too high. Nine of the alloy channels weren't compared, SiGe among them. The channel's gap, which the barrier for electrons subtracts, is unchecked, as are the density, the permittivity and the bonds.", "properties": {}}, "caveats": ["The potential feels no long-range field, and it sets where the ions near the interface end up, and so the interface's dipole. Melting eight pairs again in r²SCAN moved their mean barriers by up to 0.7 eV, and the standard errors leave that out.", "A stack has a gap if r²SCAN gives it over 0.3 eV at its one k-point. The others are averaged in, and the mean is unsound if they are the majority.", "By our own rule, a cell is partly crystallised if its cations' strongest Bragg peak is over half a perfect crystal's. Glassy ones have 0.15 to 0.4 of it, and some lie between.", "The hybrid's gaps of these glasses can miss those of real films by about 2 eV either way. Silica's is 9.9 eV against a measured 8.9 (Afanas'ev and Stesmans, 2000)."], "against_photoemission": "This very pair wasn't compared. In the check's Si₀.₆Hf₀.₄O₂ on Si, the insulator's conduction edge over the channel's valence edge is 0.28 eV above one group's measured value, and the barrier for holes is 1.22 eV above one group's measured value. In the check's SiO₂ on Si, the insulator's conduction edge over the channel's valence edge is 0.11 eV below the median of 3 series of measurements (whose values span 0.2 eV), and the barrier for holes is 1.13 eV above the median of 5 series of measurements (whose values span 0.5 eV). Nitrogen moves the valence edge, and this design may miss by another amount.", "this_stack": {"electron_barrier_ev": 1.954, "hole_barrier_ev": 3.278, "r2scan_gap_at_one_k_point_ev": 0.322}, "mean_of_all_stacks": {"electron_barrier_ev": 0.881, "hole_barrier_ev": 4.36, "percent_with_a_gap": 60.0}, "partly_crystallised": false, "strongest_bragg_peak_of_the_cations": 0.225, "mean_atom_of_the_channel_faces": {"bonds_to_insulator_anions": 2.0, "bonds_to_insulator_cations": 0.062, "bonds_along_the_face": 0.0, "share_with_under_four_bonds": 0.0}, "largest_force_left_ev_angstrom": 0.108, "quench_ps": 13.8, "structure_from_learned_potential": {"lattice_angstrom": [[10.88, 0.0, 0.0], [0.0, 10.88, 0.0], [0.0, 0.0, 33.549]], "sites_fractional": [["Si", 0.9881, 0.9742, 0.4075], ["Si", 0.2671, 0.2735, 0.4036], ["Si", 0.9843, 0.4742, 0.4008], ["Si", 0.2586, 0.767, 0.4058], ["Si", 0.4679, 0.9731, 0.4142], ["Si", 0.7687, 0.2767, 0.4068], ["Si", 0.4839, 0.4696, 0.402], ["Si", 0.7768, 0.7691, 0.4088], ["Si", 0.1257, 0.3706, 0.3609], ["Si", 0.3758, 0.1194, 0.3679], ["Si", 0.1237, 0.8734, 0.3633], ["Si", 0.3754, 0.6248, 0.3669], ["Si", 0.6269, 0.3687, 0.3616], ["Si", 0.8754, 0.1231, 0.3689], ["Si", 0.6225, 0.8754, 0.3709], ["Si", 0.8756, 0.6271, 0.365], ["Si", 0.9965, 0.2432, 0.3243], ["Si", 0.2501, 0.0017, 0.3248], ["Si", 1.0, 0.7481, 0.3236], ["Si", 0.251, 0.5035, 0.3241], ["Si", 0.4979, 0.2426, 0.3243], ["Si", 0.7465, 0.0003, 0.3274], ["Si", 0.5022, 0.7511, 0.3266], ["Si", 0.7497, 0.5022, 0.3241], ["Si", 0.125, 0.125, 0.2837], ["Si", 0.375, 0.375, 0.2837], ["Si", 0.125, 0.625, 0.2837], ["Si", 0.375, 0.875, 0.2837], ["Si", 0.625, 0.125, 0.2837], ["Si", 0.875, 0.375, 0.2837], ["Si", 0.625, 0.625, 0.2837], ["Si", 0.875, 0.875, 0.2837], ["Si", 0.0, 0.0, 0.2432], ["Si", 0.25, 0.25, 0.2432], ["Si", 0.0, 0.5, 0.2432], ["Si", 0.25, 0.75, 0.2432], ["Si", 0.5, 0.0, 0.2432], ["Si", 0.75, 0.25, 0.2432], ["Si", 0.5, 0.5, 0.2432], ["Si", 0.75, 0.75, 0.2432], ["Si", 0.125, 0.375, 0.2027], ["Si", 0.375, 0.125, 0.2027], ["Si", 0.125, 0.875, 0.2027], ["Si", 0.375, 0.625, 0.2027], ["Si", 0.625, 0.375, 0.2027], ["Si", 0.875, 0.125, 0.2027], ["Si", 0.625, 0.875, 0.2027], ["Si", 0.875, 0.625, 0.2027], ["Si", 0.0, 0.25, 0.1621], ["Si", 0.25, 0.0, 0.1621], ["Si", 0.0, 0.75, 0.1621], ["Si", 0.25, 0.5, 0.1621], ["Si", 0.5, 0.25, 0.1621], ["Si", 0.75, 0.0, 0.1621], ["Si", 0.5, 0.75, 0.1621], ["Si", 0.75, 0.5, 0.1621], ["Si", 0.125, 0.125, 0.1216], ["Si", 0.375, 0.375, 0.1216], ["Si", 0.125, 0.625, 0.1216], ["Si", 0.375, 0.875, 0.1216], ["Si", 0.625, 0.125, 0.1216], ["Si", 0.875, 0.375, 0.1216], ["Si", 0.625, 0.625, 0.1216], ["Si", 0.875, 0.875, 0.1216], ["Si", 0.0066, 0.9972, 0.0816], ["Si", 0.2525, 0.25, 0.0788], ["Si", 0.0024, 0.499, 0.0804], ["Si", 0.2521, 0.7531, 0.0799], ["Si", 0.4994, 0.0005, 0.081], ["Si", 0.7476, 0.2541, 0.0837], ["Si", 0.4991, 0.5043, 0.0798], ["Si", 0.7501, 0.7487, 0.0795], ["Si", 0.1344, 0.3832, 0.0378], ["Si", 0.3813, 0.1252, 0.0381], ["Si", 0.1326, 0.8824, 0.0379], ["Si", 0.3813, 0.6341, 0.0376], ["Si", 0.632, 0.3818, 0.042], ["Si", 0.8834, 0.1342, 0.0473], ["Si", 0.6269, 0.8798, 0.0396], ["Si", 0.8773, 0.6228, 0.0392], ["Si", 0.982, 0.2717, 0.004], ["Si", 0.2788, 0.9856, 0.9946], ["Si", 0.0186, 0.7374, 0.0009], ["Si", 0.2317, 0.5391, 0.9969], ["Si", 0.5325, 0.2374, 0.0021], ["Si", 0.7434, 0.0336, 0.008], ["Si", 0.4887, 0.779, 0.9953], ["Si", 0.7753, 0.4753, 0.9981], ["O", 0.2492, 0.383, 0.8828], ["Si", 0.9206, 0.3005, 0.9345], ["O", 0.4085, 0.62, 0.6326], ["Si", 0.1312, 0.8299, 0.7757], ["O", 0.3171, 0.7825, 0.5404], ["O", 0.063, 0.0133, 0.4469], ["N", 0.6026, 0.1859, 0.8692], ["O", 0.1791, 0.7533, 0.7376], ["Si", 0.5403, 0.2934, 0.6256], ["O", 0.5004, 0.7051, 0.4885], ["O", 0.6523, 0.3265, 0.7405], ["Ga", 0.3872, 0.9157, 0.8509], ["Si", 0.495, 0.5546, 0.5971], ["O", 0.6928, 0.5283, 0.9632], ["O", 0.7966, 0.9985, 0.6641], ["O", 0.182, 0.7401, 0.8121], ["O", 0.744, 0.6174, 0.6832], ["O", 0.4977, 0.2722, 0.9563], ["O", 0.3046, 0.5096, 0.7975], ["O", 0.9333, 0.9011, 0.5173], ["Ga", 0.1166, 0.5993, 0.7276], ["Si", 0.279, 0.1869, 0.6351], ["Si", 0.7052, 0.1449, 0.5648], ["Si", 0.8849, 0.5664, 0.6756], ["O", 0.3718, 0.3759, 0.4124], ["O", 0.4903, 0.4071, 0.5978], ["O", 0.7551, 0.2525, 0.5341], ["Si", 0.62, 0.6764, 0.6975], ["Si", 0.3516, 0.3739, 0.7851], ["Ga", 0.344, 0.6576, 0.8185], ["O", 0.7042, 0.4129, 0.8596], ["O", 0.4929, 0.2714, 0.5003], ["Ga", 0.6962, 0.9504, 0.7044], ["O", 0.1821, 0.718, 0.4442], ["O", 0.0576, 0.5136, 0.4406], ["O", 0.6015, 0.0632, 0.5422], ["Si", 0.507, 0.1871, 0.8283], ["Si", 0.2591, 0.626, 0.6393], ["O", 0.7637, 0.8865, 0.7497], ["O", 0.6118, 0.0925, 0.7141], ["O", 0.067, 0.39, 0.8283], ["Si", 0.8252, 0.754, 0.8694], ["O", 0.5376, 0.8579, 0.8711], ["O", 0.9771, 0.885, 0.6249], ["O", 0.0071, 0.2026, 0.9601], ["O", 0.6523, 0.1464, 0.9967], ["O", 0.4274, 0.8119, 0.8083], ["N", 0.2221, 0.9316, 0.8684], ["Si", 0.4538, 0.7273, 0.5329], ["Si", 0.2021, 0.1057, 0.5525], ["N", 0.3742, 0.3574, 0.7351], ["Ga", 0.6287, 0.6049, 0.4755], ["Si", 0.8869, 0.1518, 0.7949], ["O", 0.9188, 0.5967, 0.6297], ["Si", 0.7374, 0.2712, 0.8666], ["N", 0.5965, 0.3673, 0.6656], ["O", 0.8825, 0.418, 0.6835], ["O", 0.7099, 0.2399, 0.4483], ["O", 0.373, 0.8702, 0.9847], ["Ga", 0.5138, 0.4127, 0.7125], ["N", 0.7664, 0.7954, 0.8239], ["O", 0.2372, 0.0499, 0.65], ["Ga", 0.6472, 0.3214, 0.4922], ["Si", 0.099, 0.3368, 0.7838], ["O", 0.2947, 0.0823, 0.5145], ["O", 0.9752, 0.6842, 0.4873], ["O", 0.9729, 0.7422, 0.8731], ["O", 0.1213, 0.6372, 0.986], ["O", 0.7896, 0.8662, 0.9054], ["O", 0.832, 0.2261, 0.8327], ["O", 0.3577, 0.8712, 0.4198], ["O", 0.9954, 0.9919, 0.9132], ["O", 0.811, 0.9896, 0.9673], ["Ga", 0.488, 0.1083, 0.5039], ["O", 0.4269, 0.202, 0.6362], ["Ga", 0.1472, 0.9344, 0.6274], ["O", 0.2366, 0.2673, 0.7933], ["O", 0.2053, 0.237, 0.4452], ["O", 0.7983, 0.7115, 0.5449], ["O", 0.8028, 0.1623, 0.7554], ["O", 0.956, 0.7984, 0.9612], ["Ga", 0.2115, 0.085, 0.8212], ["O", 0.1826, 0.766, 0.6382], ["O", 0.5595, 0.7454, 0.951], ["O", 0.8917, 0.0095, 0.8075], ["Ga", 0.3193, 0.5191, 0.9037], ["N", 0.4651, 0.3333, 0.8178], ["O", 0.222, 0.5556, 0.6805], ["O", 0.0411, 0.7245, 0.56], ["O", 0.7247, 0.6566, 0.886], ["O", 0.0113, 0.3616, 0.9022], ["O", 0.5304, 0.5849, 0.7187], ["O", 0.3001, 0.5032, 0.9569], ["O", 0.7005, 0.4793, 0.5057], ["Ga", 0.1594, 0.1129, 0.4753], ["O", 0.5871, 0.1347, 0.7911], ["O", 0.018, 0.209, 0.7816], ["Si", 0.899, 0.9149, 0.9373], ["Ga", 0.9639, 0.0285, 0.5492], ["Si", 0.6545, 0.1763, 0.7505], ["Ga", 0.2104, 0.6541, 0.5501], ["Ga", 0.2301, 0.3807, 0.7049], ["O", 0.3896, 0.0884, 0.8345], ["O", 0.5655, 0.7973, 0.557], ["O", 0.982, 0.8141, 0.779], ["O", 0.2761, 0.6593, 0.8748], ["O", 0.4365, 0.5909, 0.5546], ["O", 0.2107, 0.2915, 0.6601], ["N", 0.8327, 0.0589, 0.5834], ["O", 0.2457, 0.1974, 0.5866], ["Si", 0.9315, 0.7574, 0.5266], ["Ga", 0.5499, 0.459, 0.8452], ["O", 0.734, 0.7044, 0.4487], ["O", 0.1915, 0.5764, 0.5992], ["O", 0.1377, 0.1747, 0.8662], ["O", 0.1329, 0.9873, 0.5738], ["O", 0.6469, 0.2144, 0.6038], ["Si", 0.8334, 0.9495, 0.6212], ["Ga", 0.5539, 0.1622, 0.9209], ["O", 0.9712, 0.6403, 0.705], ["O", 0.7469, 0.8313, 0.61], ["O", 0.077, 0.1436, 0.5251], ["O", 0.8781, 0.378, 0.4147], ["O", 0.524, 0.6094, 0.8223], ["O", 0.5476, 0.011, 0.9404], ["Ga", 0.1538, 0.0394, 0.9068], ["Ga", 0.7414, 0.3441, 0.6905], ["Si", 0.8494, 0.8766, 0.7882], ["O", 0.1796, 0.5654, 0.5064], ["O", 0.5615, 0.4962, 0.4408], ["Ga", 0.0244, 0.7106, 0.6147], ["O", 0.4917, 0.5121, 0.8971], ["Ga", 0.1402, 0.7722, 0.8646], ["O", 0.2322, 0.0512, 0.9546], ["Ga", 0.8408, 0.4294, 0.5428], ["Si", 0.1011, 0.6207, 0.4705], ["Si", 0.6875, 0.74, 0.5775], ["O", 0.6339, 0.615, 0.5998], ["Ga", 0.5937, 0.7633, 0.8258], ["O", 0.8813, 0.8738, 0.4186], ["Ga", 0.616, 0.5954, 0.9224], ["Si", 0.1191, 0.3307, 0.8697], ["N", 0.8829, 0.3753, 0.9789], ["O", 0.5952, 0.816, 0.6921], ["Ga", 0.6148, 0.8801, 0.9183], ["N", 0.1101, 0.4294, 0.7437], ["O", 0.1757, 0.9724, 0.7821], ["O", 0.5024, 0.0236, 0.4571], ["O", 0.7997, 0.25, 0.9112]]}, "structure_after_r2scan": {"lattice_angstrom": [[10.88, 0.0, 0.0], [0.0, 10.88, 0.0], [0.0, 0.0, 33.549]], "sites_fractional": [["Si", 0.9866, 0.972, 0.4078], ["Si", 0.2651, 0.2733, 0.4047], ["Si", 0.9815, 0.4723, 0.4015], ["Si", 0.2558, 0.7652, 0.4059], ["Si", 0.4638, 0.9728, 0.415], ["Si", 0.7656, 0.2753, 0.4069], ["Si", 0.482, 0.4683, 0.4018], ["Si", 0.7747, 0.7675, 0.4101], ["Si", 0.1239, 0.3698, 0.3613], ["Si", 0.3735, 0.1192, 0.3681], ["Si", 0.122, 0.8723, 0.3629], ["Si", 0.3729, 0.6242, 0.3664], ["Si", 0.6255, 0.3672, 0.361], ["Si", 0.8741, 0.1218, 0.3687], ["Si", 0.6205, 0.8754, 0.3714], ["Si", 0.8735, 0.6259, 0.3655], ["Si", 0.9955, 0.2425, 0.3247], ["Si", 0.2492, 0.0008, 0.3252], ["Si", 0.9979, 0.7465, 0.3241], ["Si", 0.2496, 0.5017, 0.3245], ["Si", 0.4963, 0.2415, 0.3247], ["Si", 0.7454, 0.999, 0.3278], ["Si", 0.5012, 0.7509, 0.327], ["Si", 0.749, 0.5011, 0.3244], ["Si", 0.125, 0.125, 0.2837], ["Si", 0.375, 0.375, 0.2837], ["Si", 0.125, 0.625, 0.2837], ["Si", 0.375, 0.875, 0.2837], ["Si", 0.625, 0.125, 0.2837], ["Si", 0.875, 0.375, 0.2837], ["Si", 0.625, 0.625, 0.2837], ["Si", 0.875, 0.875, 0.2837], ["Si", 0.0, 0.0, 0.2432], ["Si", 0.25, 0.25, 0.2432], ["Si", 0.0, 0.5, 0.2432], ["Si", 0.25, 0.75, 0.2432], ["Si", 0.5, 0.0, 0.2432], ["Si", 0.75, 0.25, 0.2432], ["Si", 0.5, 0.5, 0.2432], ["Si", 0.75, 0.75, 0.2432], ["Si", 0.125, 0.375, 0.2027], ["Si", 0.375, 0.125, 0.2027], ["Si", 0.125, 0.875, 0.2027], ["Si", 0.375, 0.625, 0.2027], ["Si", 0.625, 0.375, 0.2027], ["Si", 0.875, 0.125, 0.2027], ["Si", 0.625, 0.875, 0.2027], ["Si", 0.875, 0.625, 0.2027], ["Si", 0.0, 0.25, 0.1621], ["Si", 0.25, 0.0, 0.1621], ["Si", 0.0, 0.75, 0.1621], ["Si", 0.25, 0.5, 0.1621], ["Si", 0.5, 0.25, 0.1621], ["Si", 0.75, 0.0, 0.1621], ["Si", 0.5, 0.75, 0.1621], ["Si", 0.75, 0.5, 0.1621], ["Si", 0.125, 0.125, 0.1216], ["Si", 0.375, 0.375, 0.1216], ["Si", 0.125, 0.625, 0.1216], ["Si", 0.375, 0.875, 0.1216], ["Si", 0.625, 0.125, 0.1216], ["Si", 0.875, 0.375, 0.1216], ["Si", 0.625, 0.625, 0.1216], ["Si", 0.875, 0.875, 0.1216], ["Si", 0.0059, 0.9973, 0.0819], ["Si", 0.2516, 0.2501, 0.079], ["Si", 0.0013, 0.4988, 0.0804], ["Si", 0.2515, 0.7534, 0.0801], ["Si", 0.4987, 0.0007, 0.0811], ["Si", 0.7468, 0.2541, 0.0837], ["Si", 0.4987, 0.5041, 0.0803], ["Si", 0.7497, 0.7487, 0.0798], ["Si", 0.132, 0.3813, 0.0376], ["Si", 0.379, 0.1248, 0.0381], ["Si", 0.13, 0.8818, 0.0381], ["Si", 0.3798, 0.6325, 0.0381], ["Si", 0.6291, 0.381, 0.0419], ["Si", 0.8821, 0.1327, 0.0474], ["Si", 0.6255, 0.8786, 0.0398], ["Si", 0.8746, 0.6221, 0.0392], ["Si", 0.9793, 0.2697, 0.0041], ["Si", 0.2763, 0.9839, 0.9955], ["Si", 0.0167, 0.7357, 0.0018], ["Si", 0.2293, 0.5383, 0.998], ["Si", 0.5308, 0.2355, 0.0024], ["Si", 0.7411, 0.033, 0.0084], ["Si", 0.4848, 0.7786, 0.9965], ["Si", 0.7716, 0.4746, 0.9987], ["O", 0.2401, 0.3855, 0.8837], ["Si", 0.9134, 0.2993, 0.9353], ["O", 0.4013, 0.6149, 0.6327], ["Si", 0.1228, 0.8284, 0.7766], ["O", 0.3124, 0.7824, 0.5388], ["O", 0.0623, 0.0107, 0.4469], ["N", 0.5979, 0.1832, 0.8691], ["O", 0.1699, 0.7515, 0.7384], ["Si", 0.5302, 0.2912, 0.6257], ["O", 0.4956, 0.6943, 0.4882], ["O", 0.6466, 0.3275, 0.7399], ["Ga", 0.3827, 0.9145, 0.8526], ["Si", 0.4858, 0.5497, 0.5969], ["O", 0.6913, 0.5252, 0.9627], ["O", 0.7897, 0.9899, 0.6642], ["O", 0.1751, 0.7402, 0.813], ["O", 0.7361, 0.6171, 0.6825], ["O", 0.4936, 0.27, 0.9567], ["O", 0.2961, 0.5104, 0.7986], ["O", 0.9256, 0.8982, 0.5171], ["Ga", 0.107, 0.598, 0.7284], ["Si", 0.2691, 0.1862, 0.6355], ["Si", 0.6936, 0.1403, 0.566], ["Si", 0.8772, 0.5658, 0.6748], ["O", 0.3695, 0.3764, 0.4128], ["O", 0.4799, 0.4023, 0.5968], ["O", 0.7454, 0.2432, 0.5341], ["Si", 0.6146, 0.675, 0.6993], ["Si", 0.3433, 0.3743, 0.7866], ["Ga", 0.3374, 0.6576, 0.8196], ["O", 0.6975, 0.4116, 0.86], ["O", 0.485, 0.2686, 0.4982], ["Ga", 0.6891, 0.9493, 0.7052], ["O", 0.1775, 0.7159, 0.4436], ["O", 0.056, 0.5097, 0.4411], ["O", 0.5836, 0.0625, 0.545], ["Si", 0.5002, 0.1864, 0.8287], ["Si", 0.2524, 0.6261, 0.6403], ["O", 0.7568, 0.8871, 0.7504], ["O", 0.6094, 0.0949, 0.7134], ["O", 0.059, 0.3885, 0.829], ["Si", 0.8189, 0.7523, 0.8699], ["O", 0.532, 0.8561, 0.8726], ["O", 0.9691, 0.8795, 0.6242], ["O", 0.0026, 0.2008, 0.9599], ["O", 0.6519, 0.1464, 0.9963], ["O", 0.4206, 0.8115, 0.8098], ["N", 0.2157, 0.9339, 0.8687], ["Si", 0.4478, 0.7229, 0.5321], ["Si", 0.1912, 0.1043, 0.5536], ["N", 0.3654, 0.3577, 0.7364], ["Ga", 0.6282, 0.599, 0.476], ["Si", 0.8809, 0.1507, 0.796], ["O", 0.9107, 0.5965, 0.629], ["Si", 0.7314, 0.2701, 0.8672], ["N", 0.5825, 0.3682, 0.6657], ["O", 0.8725, 0.4172, 0.6824], ["O", 0.7068, 0.236, 0.4481], ["O", 0.3699, 0.8688, 0.9846], ["Ga", 0.5048, 0.4114, 0.7137], ["N", 0.7595, 0.7955, 0.8248], ["O", 0.2245, 0.0504, 0.6503], ["Ga", 0.6418, 0.3134, 0.4927], ["Si", 0.0924, 0.3352, 0.7848], ["O", 0.2867, 0.0823, 0.516], ["O", 0.9717, 0.682, 0.4868], ["O", 0.9667, 0.7399, 0.8734], ["O", 0.1197, 0.6366, 0.9863], ["O", 0.7849, 0.8627, 0.9066], ["O", 0.8282, 0.2253, 0.8339], ["O", 0.3554, 0.8688, 0.4192], ["O", 0.991, 0.9875, 0.9134], ["O", 0.8077, 0.9881, 0.9677], ["Ga", 0.4742, 0.107, 0.5057], ["O", 0.4176, 0.1978, 0.6353], ["Ga", 0.1361, 0.9324, 0.6282], ["O", 0.2296, 0.2678, 0.7941], ["O", 0.204, 0.2348, 0.4462], ["O", 0.7936, 0.7058, 0.5442], ["O", 0.7953, 0.1622, 0.7571], ["O", 0.9523, 0.7955, 0.962], ["Ga", 0.2049, 0.077, 0.8238], ["O", 0.1782, 0.7661, 0.6392], ["O", 0.555, 0.743, 0.9524], ["O", 0.8857, 0.0082, 0.8083], ["Ga", 0.3128, 0.5199, 0.9046], ["N", 0.4566, 0.333, 0.8192], ["O", 0.2148, 0.5551, 0.6811], ["O", 0.0373, 0.7238, 0.5593], ["O", 0.7166, 0.6559, 0.8862], ["O", 0.0023, 0.3614, 0.9027], ["O", 0.5278, 0.5823, 0.7209], ["O", 0.2977, 0.5023, 0.9578], ["O", 0.6962, 0.4716, 0.506], ["Ga", 0.1542, 0.1119, 0.4763], ["O", 0.5758, 0.137, 0.7901], ["O", 0.0113, 0.2078, 0.7822], ["Si", 0.8949, 0.9116, 0.9381], ["Ga", 0.9527, 0.0253, 0.5493], ["Si", 0.6486, 0.1777, 0.7505], ["Ga", 0.2077, 0.6529, 0.5501], ["Ga", 0.2219, 0.3804, 0.706], ["O", 0.3842, 0.0867, 0.8355], ["O", 0.5608, 0.7912, 0.5559], ["O", 0.9737, 0.812, 0.7797], ["O", 0.2701, 0.6611, 0.8761], ["O", 0.4229, 0.5892, 0.5551], ["O", 0.2055, 0.2928, 0.6608], ["N", 0.821, 0.0523, 0.5836], ["O", 0.2323, 0.1981, 0.5873], ["Si", 0.9267, 0.7543, 0.5263], ["Ga", 0.5427, 0.458, 0.8462], ["O", 0.7314, 0.7042, 0.4501], ["O", 0.1817, 0.5794, 0.5998], ["O", 0.1316, 0.1746, 0.8676], ["O", 0.1229, 0.9854, 0.5744], ["O", 0.6408, 0.2144, 0.6051], ["Si", 0.8249, 0.9417, 0.6212], ["Ga", 0.5531, 0.1606, 0.9214], ["O", 0.9641, 0.6385, 0.7043], ["O", 0.7394, 0.8232, 0.6097], ["O", 0.0674, 0.1407, 0.5253], ["O", 0.8733, 0.3779, 0.4145], ["O", 0.5173, 0.6082, 0.8231], ["O", 0.5455, 0.0097, 0.9411], ["Ga", 0.1476, 0.0403, 0.9082], ["Ga", 0.7294, 0.348, 0.6893], ["Si", 0.842, 0.8758, 0.7891], ["O", 0.1777, 0.5646, 0.5062], ["O", 0.566, 0.4947, 0.439], ["Ga", 0.0228, 0.7038, 0.614], ["O", 0.4848, 0.5119, 0.8979], ["Ga", 0.1338, 0.7727, 0.8654], ["O", 0.2288, 0.0495, 0.9554], ["Ga", 0.8354, 0.424, 0.5432], ["Si", 0.098, 0.6188, 0.4706], ["Si", 0.682, 0.7327, 0.5767], ["O", 0.626, 0.6072, 0.5979], ["Ga", 0.5874, 0.7615, 0.8272], ["O", 0.88, 0.8719, 0.4188], ["Ga", 0.6101, 0.5935, 0.9231], ["Si", 0.1112, 0.3305, 0.8706], ["N", 0.8791, 0.3731, 0.98], ["O", 0.5881, 0.8144, 0.6936], ["Ga", 0.6105, 0.8773, 0.9195], ["N", 0.1016, 0.4287, 0.7446], ["O", 0.1661, 0.9713, 0.7831], ["O", 0.4932, 0.0219, 0.4585], ["O", 0.7918, 0.2487, 0.9122]]}, "definitions": "The barrier for holes is the channel's valence edge less the insulator's, and that for electrons is the insulator's conduction edge less the channel's. By our own rule, the glass's valence edge passes over one filled level for every 20 anions, which in oxides usually puts it 0.2 to 0.7 eV under the highest, and with nitrogen can put it further. Its conduction edge passes over up to as many empty levels that are spread over fewer than ten atoms.", "run_times": ["r²SCAN and HSE06 on the channel's crystal in our DFT code (8 atoms): 26 s on 16 vCPUs (Intel Xeon).", "melt, quench and vibrations of the glass with PET-MAD, 6 runs (123 atoms): 1,172 to 3,433 s each on 4 vCPUs (AMD EPYC, Intel Xeon).", "r²SCAN relaxation of the glass in our DFT code, 6 runs (123 atoms): 211 to 495 s each on 16 vCPUs (AMD EPYC, Intel Xeon).", "levels of the glass in our DFT code, once with HSE06 and twice with dielectric-dependent PBE0, 6 runs (123 atoms): 395 to 811 s each on 16 vCPUs (AMD EPYC, Intel Xeon).", "melt and quench of the insulator on the channel with PET-MAD, 10 runs (237 atoms): 650 to 1,381 s each on 16 vCPUs (AMD EPYC, Intel Xeon).", "r²SCAN relaxation of the stack in our DFT code, 10 runs (237 atoms): 126 to 229 s each on 16 vCPUs (AMD EPYC, Intel Xeon)."]}